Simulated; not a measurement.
{"material": "amorphous Sb₂₅As₅Te₄₅S₂₅", "nominal_atomic_percent": {"As": 5.0, "S": 25.0, "Sb": 25.0, "Te": 45.0}, "how_its_cells_were_made": "A learned potential (a NEP) cooled 6 melts of about 100 atoms (starting temperature 1200 K) at 0.7 K/ps, under 0.3 GPa, and another, PET-MAD, annealed them. VASP, in r²SCAN+rVV10 without spin, then relaxed each glass's atoms and volume at 0 K. The melts were cooled under a load, which was chosen to bring six trial glasses near their measured densities. So fast a quench leaves more disorder than a real glass has, and the composition may really crystallise or unmix.", "cell": "Number 5 of 6. One cell's values scatter about the glass's.", "atoms_in_the_cell": {"As": 5, "S": 25, "Sb": 25, "Te": 45}, "structure": {"method": "A learned potential's quench, last relaxed in r²SCAN+rVV10 by our DFT code.", "cubic_cell_side_angstrom": 14.787, "positions_angstrom": {"As": [[13.62, 2.73, 13.73], [2.23, 11.5, 1.76], [3.36, 1.05, 3.56], [0.38, 13.26, 1.42], [1.64, 0.41, 7.43]], "S": [[5.81, 9.88, 12.49], [13.24, 7.19, 8.25], [3.04, 12.39, 8.2], [3.13, 0.31, 12.52], [7.75, 6.23, 9.09], [14.33, 9.0, 5.26], [4.11, 3.64, 13.91], [0.57, 13.1, 10.84], [14.39, 0.62, 13.57], [10.8, 10.36, 4.33], [0.3, 0.04, 3.07], [7.69, 9.18, 6.16], [14.43, 12.63, 6.25], [8.49, 4.88, 6.09], [6.45, 6.55, 14.41], [4.57, 5.22, 10.05], [11.78, 3.91, 5.96], [11.09, 7.37, 5.8], [1.87, 6.61, 9.02], [4.24, 10.38, 5.54], [5.29, 0.94, 0.45], [0.66, 10.13, 8.76], [8.93, 7.98, 12.03], [4.73, 6.87, 6.45], [1.96, 2.69, 4.18]], "Sb": [[0.12, 5.26, 7.94], [8.21, 10.45, 12.61], [12.09, 9.67, 6.39], [2.4, 11.08, 10.23], [5.25, 8.73, 14.63], [14.34, 8.35, 10.12], [9.14, 13.53, 9.43], [2.62, 8.15, 7.18], [10.1, 3.87, 0.3], [6.79, 6.64, 11.44], [3.49, 4.46, 5.12], [9.33, 8.4, 4.43], [2.15, 5.17, 14.17], [9.66, 3.33, 4.53], [5.7, 8.53, 4.86], [5.21, 11.29, 7.72], [13.23, 14.01, 4.58], [6.21, 4.56, 8.29], [0.69, 11.01, 4.69], [3.7, 3.06, 10.86], [2.97, 1.55, 14.61], [12.92, 13.1, 9.0], [10.43, 5.06, 7.6], [0.9, 0.65, 11.43], [8.87, 7.25, 14.6]], "Te": [[3.13, 14.11, 5.55], [9.04, 0.86, 5.97], [11.6, 5.21, 11.31], [7.58, 4.03, 12.37], [1.12, 4.1, 11.68], [12.02, 10.11, 10.5], [13.14, 6.52, 13.14], [6.87, 3.69, 3.18], [5.57, 1.75, 4.78], [12.31, 2.19, 1.29], [7.31, 2.43, 10.08], [7.52, 13.69, 12.17], [13.53, 11.6, 2.64], [11.41, 13.75, 11.35], [8.1, 9.71, 0.92], [4.55, 12.36, 2.63], [9.5, 5.68, 2.38], [2.88, 11.54, 14.02], [11.63, 2.47, 11.99], [10.79, 12.72, 7.16], [9.93, 2.28, 8.91], [5.41, 13.4, 10.33], [0.26, 7.93, 1.33], [10.14, 13.13, 2.34], [5.66, 13.36, 0.26], [10.22, 14.74, 14.77], [13.14, 6.54, 2.83], [4.14, 5.73, 2.58], [8.05, 14.11, 3.78], [11.95, 8.39, 0.27], [6.61, 14.57, 8.03], [10.07, 9.01, 8.74], [8.39, 1.87, 1.26], [11.33, 10.97, 14.3], [14.07, 3.97, 2.67], [13.62, 11.82, 12.77], [3.29, 7.33, 12.83], [2.66, 8.06, 2.75], [4.44, 9.02, 9.32], [8.11, 10.76, 9.61], [13.12, 1.29, 8.68], [1.07, 5.98, 5.36], [0.84, 9.83, 13.19], [14.4, 1.63, 6.22], [2.79, 2.73, 8.06]]}}, "density": {"method": "The volume that VASP's r²SCAN+rVV10 gave after the learned potential's quench.", "known_error": "It was about 4% under the measured density in 32 chalcogenide glasses and films.", "g_per_cm3": 5.12}, "thermal_conductivity": {"method": "Calculated by the harmonic theory of Allen and Feldman, in r²SCAN+rVV10 without spin, by our plane-wave PAW DFT code. That relaxed the cell's atoms again at its volume, to 0.003 eV/Å, and found its force constants by perturbation theory, at 300 eV and Γ. They were interpolated to 4×4×4 wavevectors. The long-ranged forces of the Born charges are left out in this cell, and the levels there are smeared by 0.05 eV. A mode's diffusivity sums its couplings to the others by the heat flux, and we gave that sum's delta function a Gaussian's standard deviation of 0.33 meV, which is four spacings of the lower half of the modes. The modes have Bose–Einstein statistics, and the structure is frozen at every temperature. Anharmonicity, the long free paths of sound waves, any electrons' heat and a film's interfaces are left out.", "known_error": "It usually reads low, and it failed its check on changes. For about 35 chalcogenide glasses and films at room temperature, it gave a median of about 0.75 of the measured value, and 0.6 to 1.15 for eight in ten. Most bulk selenides read about 0.7, as did Ge₂Sb₂Te₅, the best-measured film, while one laboratory's films and two Te-rich glasses mostly read high. It followed the changes among bulk Ge–Ga–Se glasses, but among like tellurides it did worse than assuming none. Other temperatures are unchecked, and many such glasses soften or crystallise below 600 K.", "cautions": ["Some of these results are doubtful; see the notes after them."], "at_300_k_w_per_m_k": 0.142, "along_x_y_and_z_at_300_k_w_per_m_k": [0.154, 0.141, 0.132], "by_temperature_w_per_m_k": {"100 K": 0.132, "150 K": 0.138, "200 K": 0.14, "250 K": 0.141, "300 K": 0.142, "400 K": 0.143, "500 K": 0.143, "600 K": 0.143}, "notes_on_the_results": {"cautions": ["In this cell, some interpolated modes away from Γ are imaginary, and are left out.", "Its response to a field was very uneven, or off by over 10% by the program's estimate, so it was run again without the field."]}}, "run_times": ["r²SCAN+rVV10 relaxation, perturbation theory with a field and Allen–Feldman sums in our DFT code (100 atoms): 921 s on 16 vCPUs (AMD EPYC).", "r²SCAN+rVV10 relaxation, perturbation theory and Allen–Feldman sums in our DFT code (100 atoms): 832 s on 16 vCPUs (AMD EPYC)."]}